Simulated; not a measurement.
{"material": "amorphous ZrSiO₄", "defect": "interstitial N", "method": "These results are calculated by density functional theory, in the hybrid HSE06 unless a key names another functional. The film is modelled by 6 periodic cells, with no surface, which were chosen from 8 for a low energy, a wide gap and few dangling bonds. First the learned potential PET-MAD-S 1.6 quenched them from the melt at about 70 K/ps, with springs to keep hot anions from pairing. r²SCAN then aged each by keeping whichever of over 100 local disturbances lowered it, and r²SCAN+rVV10 relaxed it to zero stress. Plain r²SCAN then relaxed its atoms once more. Each site is a random hollow of a cell. The film only relaxes about the defect, and isn't melted or annealed with it, so an impurity that was there during growth may be bonded otherwise. The search can move the defect by a bond or more, and to another place at each charge. Our plane-wave PAW DFT code relaxed each charge at fixed volume and spin, first in r²SCAN (500 eV) from distorted starts and from the neighbouring charges' structures, and then in HSE06 (450 eV) from the best of those, at Γ. Spin–orbit coupling and zero-point motion are left out. Charged cells have Kumagai and Oba's correction, and vertical levels that of Gake et al., both in our own code, with the film's dielectric constants from perturbation theory in r²SCAN, at Γ in one to three of its cells.", "known_error": "In our tests, mostly on vacancies, H and main-group guests in oxides and nitrides, a site's thermodynamic level in HSE06 moved by 0.05 eV in VASP at the same structures (root mean square), by 0.2 in a cell four times as large, and by 0.2 with 60% more starts, which moved a mean of six sites by 0.1. Most hardly moved, and a few by 1 eV or more. Those starts moved HSE06's vertical levels by 0.4 eV, and formation energies in both HSE06 and r²SCAN by 0.2, apart from two sites in Si₃N₄. Where we compared them, HSE06's gaps of such cells lay from about 1.5 eV under measured ones (SiO₂ and AlN) to about 1 over (Nb₂O₅), so whether a level near an edge is in a real film's gap isn't settled.", "check_against_measurements": "In HSE06, eleven vertical levels in amorphous oxides were 0.9 eV from measured absorption, photoemission and detrapping energies (root mean square), which misses our bar of 0.6, though an absorption also has the attraction that these leave out. The error in a change was 1.2 eV, against 2.1 for predicting none. HSE06's thermodynamic levels in two silicate glasses failed against redox potentials in melts: under 80% of pairs were in order, and changes were worse than predicting none. A melt compensates each charge and these cells don't, and the errors follow the defect's charge, by about 1 eV for each unit.", "definitions": "A level is the Fermi level at which two relaxed charges are equal in energy, whatever barrier lies between them. A vertical level keeps the atoms of its first charge, and has no attraction between electron and hole. Each method's edges are its own highest filled and lowest empty levels of the same cell with nothing added. They can be tail states, and they and the film's own traps can lie on the miscoordinated atoms that a fast quench leaves. U is the level at which a charge gains an electron less that at which it loses one. It is given only at sites where every carrier is on or beside the defect, so its mean needn't be the difference of the mean levels. A carrier counts as spread if under about half of it lies in a sphere of 15 atoms' volume. So small a cell can't hold a shallow, hydrogen-like state. A state with no unpaired electron is spin-restricted. Each method has its own state of each charge, which is the lowest that it found, except that one with a spread carrier has to be 0.7 eV lower to count, and one with a carrier trapped elsewhere 0.5 eV. Charges that weren't tried can be lower, as the film itself can trap further carriers. A bond is any contact within 0.45 Å of the covalent radii's sum that no third atom bridges at over 80°. Formation energies have the Fermi level at the method's own valence edge, and exchange atoms with N₂ molecules. They leave out what the glass itself gained, where undoing the defect shows a gain. An atom's spin or share is that in its Voronoi cell.", "charges_tried": ["+1", "0", "−1", "−2", "−3"], "site": "1 of 6", "place_angstrom": [6.57, 4.38, 8.43], "the_host_cells_atoms_by_number_of_bonds_in_r2scan": {"O": {"2": 33, "3": 36, "4": 3}, "Si": {"4": 18}, "Zr": {"5": 2, "6": 8, "7": 8}}, "structure_before_relaxing_made_from_the_r2scan_host": {"lattice_angstrom": [[11.084, 0.265, -0.068], [0.266, 10.973, -0.042], [-0.077, -0.032, 11.637]], "positions_angstrom": {"O1": [9.82, 7.13, 3.69], "O2": [6.81, 10.39, -0.11], "O3": [0.65, 6.3, 7.88], "O4": [3.04, 5.74, 3.39], "O5": [5.1, 5.88, 1.93], "O6": [3.77, 9.4, 2.96], "O7": [9.84, 10.8, 1.28], "O8": [6.15, 8.23, 4.03], "O9": [10.54, 1.87, 10.4], "O10": [9.14, 4.56, 3.2], "O11": [3.61, 0.54, 6.44], "O12": [2.41, 5.33, 5.92], "O13": [9.44, 2.36, 5.81], "O14": [3.63, 9.75, 8.67], "O15": [0.62, 1.64, 1.38], "O16": [1.26, 1.11, 7.42], "O17": [5.19, 9.36, 6.3], "O18": [3.4, 1.99, 8.78], "O19": [8.19, 1.02, 10.53], "O20": [6.31, 7.93, 1.06], "O21": [9.7, 0.48, 8.25], "O22": [0.41, 2.14, 4.1], "O23": [9.75, 4.09, 0.67], "O24": [5.47, 8.5, 10.26], "O25": [9.22, 1.44, 3.34], "O26": [6.6, 11.03, 8.93], "O27": [5.15, 2.72, 3.49], "O28": [2.81, 7.47, 1.52], "O29": [5.91, 5.91, 10.99], "O30": [4.7, 3.52, 0.77], "O31": [2.58, 11.62, 3.25], "O32": [2.23, 10.15, 1.15], "O33": [3.21, 5.61, 11.14], "O34": [-0.2, 10.83, 5.17], "O35": [10.44, 7.26, 10.0], "O36": [5.66, 1.77, 10.92], "O37": [8.77, 8.61, 8.5], "O38": [7.02, 0.33, 2.56], "O39": [8.23, 7.01, 6.43], "O40": [6.8, 1.05, 5.56], "O41": [7.72, 5.67, 1.35], "O42": [0.64, 8.27, 0.5], "O43": [2.64, 7.86, 10.18], "O44": [11.5, 5.07, 9.98], "O45": [0.98, 8.96, 3.02], "O46": [5.12, 11.03, 4.19], "O47": [3.79, 7.74, 5.06], "O48": [10.28, 8.83, 6.35], "O49": [7.5, 3.05, 1.66], "O50": [4.28, 0.6, 1.42], "O51": [0.59, 4.91, 3.74], "O52": [8.47, 2.7, 8.61], "O53": [1.67, 10.47, 10.31], "O54": [1.19, 5.09, 0.95], "O55": [7.66, 9.38, 6.22], "O56": [7.71, 4.5, 6.45], "O57": [4.53, 4.56, 9.02], "O58": [5.95, 7.52, 7.99], "O59": [5.62, 3.04, 6.74], "O60": [8.12, 8.2, 10.94], "O61": [3.11, 2.89, 6.31], "O62": [2.38, 3.17, 2.58], "O63": [5.27, 5.6, 5.72], "O64": [3.52, 6.6, 7.83], "O65": [8.94, 9.84, 3.62], "O66": [9.41, 5.48, 8.22], "O67": [10.05, 5.34, 5.6], "O68": [1.21, 8.91, 8.28], "O69": [1.12, 7.1, 4.92], "O70": [1.86, 9.39, 5.95], "O71": [2.33, 3.05, 11.3], "O72": [10.15, 9.88, 10.37], "Si73": [9.38, 8.56, 10.0], "Si74": [1.81, 5.68, 4.46], "Si75": [3.42, 10.78, 2.12], "Si76": [9.24, 1.53, 9.41], "Si77": [8.89, 5.51, 6.68], "Si78": [2.78, 1.64, 7.34], "Si79": [8.79, 8.51, 6.91], "Si80": [10.12, 5.56, 3.99], "Si81": [6.32, 6.26, 0.89], "Si82": [6.64, 0.58, 10.47], "Si83": [10.74, 6.03, 8.91], "Si84": [1.71, 8.65, 1.64], "Si85": [10.19, 1.62, 4.61], "Si86": [8.52, 4.29, 1.71], "Si87": [2.29, 9.29, 9.44], "Si88": [1.38, 1.95, 2.82], "Si89": [8.92, 11.12, 2.53], "Si90": [6.65, 8.75, 11.36], "Zr91": [0.4, 3.31, -0.05], "Zr92": [5.95, 7.39, 5.97], "Zr93": [6.93, 10.21, 4.43], "Zr94": [1.34, 6.52, 11.27], "Zr95": [3.6, 9.84, 5.12], "Zr96": [5.77, 2.05, 1.76], "Zr97": [4.45, 6.58, 9.76], "Zr98": [10.69, 8.82, 4.27], "Zr99": [4.88, 1.88, 5.24], "Zr100": [4.35, 7.42, 3.09], "Zr101": [1.96, 7.36, 6.81], "Zr102": [3.2, 4.63, 1.51], "Zr103": [4.08, 3.05, 10.37], "Zr104": [0.37, 10.51, 7.14], "Zr105": [11.0, 0.06, 11.61], "Zr106": [4.13, 4.61, 6.97], "Zr107": [7.69, 2.56, 6.78], "Zr108": [5.52, 9.49, 8.31], "N109": [6.57, 4.38, 8.43]}}, "gap_in_hse06_ev": 5.65, "gap_in_r2scan_ev": 4.43, "levels": [{"charges": "+1/0", "above_valence_edge_in_hse06_ev": 2.87, "below_conduction_edge_in_hse06_ev": 2.78, "above_valence_edge_in_r2scan_ev": 1.98}, {"charges": "0/−1", "above_valence_edge_in_hse06_ev": 2.8, "below_conduction_edge_in_hse06_ev": 2.86, "above_valence_edge_in_r2scan_ev": 1.94}, {"charges": "−1/−2", "above_valence_edge_in_hse06_ev": 3.67, "below_conduction_edge_in_hse06_ev": 1.98, "above_valence_edge_in_r2scan_ev": 2.68}, {"charges": "−2/−3", "above_valence_edge_in_hse06_ev": 2.93, "below_conduction_edge_in_hse06_ev": 2.72, "above_valence_edge_in_r2scan_ev": 2.18}, {"charges": "+1/−1", "above_valence_edge_in_hse06_ev": 2.83, "below_conduction_edge_in_hse06_ev": 2.82, "above_valence_edge_in_r2scan_ev": 1.96}, {"charges": "−1/−3", "above_valence_edge_in_hse06_ev": 3.3, "below_conduction_edge_in_hse06_ev": 2.35, "above_valence_edge_in_r2scan_ev": 2.43}], "vertical_levels": [{"from_charge": "+1", "to_charge": "0", "above_valence_edge_in_hse06_ev": 4.58, "below_conduction_edge_in_hse06_ev": 1.07}, {"from_charge": "0", "to_charge": "+1", "above_valence_edge_in_hse06_ev": 0.91, "below_conduction_edge_in_hse06_ev": 4.74}, {"from_charge": "0", "to_charge": "−1", "above_valence_edge_in_hse06_ev": 5.25, "below_conduction_edge_in_hse06_ev": 0.41}, {"from_charge": "−1", "to_charge": "0", "above_valence_edge_in_hse06_ev": 0.6, "below_conduction_edge_in_hse06_ev": 5.05}, {"from_charge": "−2", "to_charge": "−1", "above_valence_edge_in_hse06_ev": 0.57, "below_conduction_edge_in_hse06_ev": 5.08}, {"from_charge": "−2", "to_charge": "−3", "above_valence_edge_in_hse06_ev": 4.4, "below_conduction_edge_in_hse06_ev": 1.25}, {"from_charge": "−3", "to_charge": "−2", "above_valence_edge_in_hse06_ev": 1.6, "below_conduction_edge_in_hse06_ev": 4.05}], "u_by_charge_in_hse06_ev": {"0": -0.08, "−1": 0.87, "−2": -0.74}, "states_in_hse06": [{"charge": "+1", "unpaired_electrons": 2, "carriers": "on or beside the defect", "lowest_of_the_charges_tried_at_fermi_levels": "below 2.83 eV", "formation_energy_in_hse06_ev": 0.87, "formation_energy_in_r2scan_ev": 1.57, "correction_included_in_hse06_ev": 0.22, "bonds_of_the_added_N": "O at 1.26, Zr at 2.48 Å", "new_bonds_between_anions": ["O58–N109 at 1.26 Å"], "atoms_with_most_spin": [{"atom": "N109", "spin": 1.42}, {"atom": "O58", "spin": 0.38, "from_the_added_atom_angstrom": 1.3, "bonds": "N at 1.26, Zr at 2.22, Zr at 2.26 Å"}], "other_minima": [{"uncorrected_energy_over_this_in_hse06_ev": 0.29, "unpaired_electrons": 0}, {"uncorrected_energy_over_this_in_hse06_ev": 0.37, "unpaired_electrons": 2}], "unpaired_electrons_tried_in_either_method": [0, 2], "starts": {"HSE06": 3, "r²SCAN": 23}, "largest_force_ev_per_angstrom": 0.02, "relaxed_positions_of_atoms_that_moved_over_0.15_angstrom": {"O2": [6.73, 10.29, -0.22], "O3": [0.81, 6.25, 7.93], "O12": [2.55, 5.38, 5.94], "O14": [3.56, 9.8, 8.82], "O17": [5.07, 9.2, 6.45], "O18": [3.43, 1.83, 8.83], "O24": [5.47, 8.34, 10.14], "O26": [6.44, 11.05, 8.9], "O29": [5.8, 5.78, 11.06], "O33": [3.1, 5.58, 11.26], "O47": [3.88, 7.75, 4.94], "O57": [4.27, 4.48, 9.06], "O58": [6.38, 7.55, 7.92], "O64": [3.73, 6.76, 7.85], "Zr92": [5.99, 7.48, 5.74], "Zr97": [4.3, 6.42, 9.89], "Zr103": [3.99, 2.92, 10.41], "Zr108": [5.37, 9.51, 8.4], "N109": [6.36, 6.43, 8.49]}}, {"charge": "0", "unpaired_electrons": 1, "carriers": "on or beside the defect", "formation_energy_in_hse06_ev": 3.75, "formation_energy_in_r2scan_ev": 3.56, "bonds_of_the_added_N": "O at 1.36, Zr at 2.32, Zr at 2.73 Å", "new_bonds_between_anions": ["O58–N109 at 1.36 Å"], "atoms_with_most_spin": [{"atom": "N109", "spin": 0.76}, {"atom": "O58", "spin": 0.14, "from_the_added_atom_angstrom": 1.4, "bonds": "N at 1.36, Zr at 2.08, Zr at 2.13 Å"}], "unpaired_electrons_tried_in_either_method": [1, 3], "starts": {"HSE06": 1, "r²SCAN": 23}, "largest_force_ev_per_angstrom": 0.022, "relaxed_positions_of_atoms_that_moved_over_0.15_angstrom": {"O14": [3.55, 9.82, 8.81], "O17": [5.11, 9.27, 6.42], "O26": [6.45, 11.1, 8.89], "O57": [4.27, 4.53, 9.0], "O58": [6.38, 7.72, 7.96], "O63": [5.22, 5.67, 5.42], "O64": [3.69, 6.86, 7.77], "O71": [2.22, 2.93, 11.18], "Zr97": [4.37, 6.46, 9.82], "Zr106": [4.27, 4.73, 6.9], "Zr108": [5.38, 9.56, 8.38], "N109": [6.0, 6.44, 8.17]}}, {"charge": "−1", "unpaired_electrons": 0, "carriers": "on or beside the defect", "lowest_of_the_charges_tried_at_fermi_levels": "above 2.83 eV and below 3.30 eV", "formation_energy_in_hse06_ev": 6.54, "formation_energy_in_r2scan_ev": 5.5, "correction_included_in_hse06_ev": 0.08, "bonds_of_the_added_N": "O at 1.50, Zr at 2.12, Zr at 2.16, Zr at 2.16 Å", "new_bonds_between_anions": ["O57–N109 at 1.50 Å"], "unpaired_electrons_tried_in_either_method": [0, 2], "starts": {"HSE06": 1, "r²SCAN": 24}, "largest_force_ev_per_angstrom": 0.017, "relaxed_positions_of_atoms_that_moved_over_0.15_angstrom": {"O3": [0.81, 6.32, 7.94], "O17": [5.02, 9.35, 6.43], "O33": [3.25, 5.68, 11.34], "O57": [3.29, 4.66, 8.96], "O58": [6.24, 7.67, 8.0], "O64": [3.84, 6.87, 7.66], "Zr92": [5.76, 7.4, 6.1], "N109": [4.78, 4.55, 9.04]}}, {"charge": "−2", "unpaired_electrons": 1, "carriers": "on or beside the defect", "formation_energy_in_hse06_ev": 10.21, "formation_energy_in_r2scan_ev": 8.18, "correction_included_in_hse06_ev": 0.11, "bonds_of_the_added_N": "Zr at 2.14, Zr at 2.15, Zr at 2.16 Å", "atoms_with_most_spin": [{"atom": "N109", "spin": 0.84}], "unpaired_electrons_tried_in_either_method": [1], "starts": {"HSE06": 1, "r²SCAN": 20}, "largest_force_ev_per_angstrom": 0.026, "relaxed_positions_of_atoms_that_moved_over_0.15_angstrom": {"O1": [10.04, 7.31, 3.75], "O3": [0.63, 6.47, 8.57], "O4": [3.19, 5.6, 3.55], "O5": [5.26, 5.82, 1.98], "O6": [3.83, 9.33, 3.14], "O7": [9.56, 10.77, 1.21], "O8": [6.38, 8.09, 4.1], "O9": [10.34, 2.02, 10.31], "O10": [9.21, 4.75, 3.24], "O11": [3.79, 0.33, 6.8], "O12": [2.34, 5.25, 6.1], "O13": [9.47, 2.5, 5.67], "O14": [3.5, 10.32, 9.23], "O15": [0.43, 1.39, 1.23], "O17": [5.64, 9.35, 6.28], "O18": [3.41, 2.47, 8.52], "O19": [8.13, 0.93, 10.35], "O20": [6.19, 8.0, 1.13], "O22": [0.41, 2.06, 3.93], "O23": [9.79, 4.03, 0.81], "O24": [5.3, 8.59, 10.3], "O26": [6.36, 10.96, 8.94], "O28": [3.02, 7.23, 1.66], "O30": [4.48, 3.48, 0.87], "O31": [2.54, 11.58, 2.97], "O32": [2.68, 9.75, 1.01], "O33": [3.32, 5.47, 11.05], "O34": [-0.35, 10.88, 5.14], "O35": [9.92, 6.92, 10.23], "O41": [7.85, 5.81, 1.35], "O42": [0.94, 7.83, 0.27], "O43": [2.7, 7.91, 10.0], "O44": [11.26, 4.82, 9.99], "O45": [0.98, 8.79, 2.72], "O46": [5.08, 10.9, 4.4], "O47": [4.08, 7.61, 5.01], "O48": [10.48, 8.72, 6.42], "O49": [7.41, 3.24, 1.77], "O50": [4.42, 0.49, 1.54], "O51": [0.72, 5.04, 3.79], "O52": [8.3, 2.72, 8.45], "O53": [1.31, 10.36, 10.58], "O54": [1.3, 5.15, 0.72], "O55": [8.11, 9.7, 6.21], "O56": [7.7, 4.61, 6.18], "O57": [3.21, 5.97, 8.27], "O58": [5.72, 7.5, 8.1], "O60": [7.83, 8.17, 10.91], "O61": [3.13, 2.62, 6.04], "O62": [1.95, 3.17, 2.07], "O63": [5.15, 5.51, 6.03], "O64": [3.47, 8.53, 7.23], "O66": [9.35, 5.42, 8.07], "O67": [10.14, 5.51, 5.6], "O68": [1.24, 9.14, 8.29], "O69": [1.37, 7.19, 5.09], "O70": [1.7, 9.64, 5.57], "O71": [2.21, 2.86, 10.92], "O72": [9.99, 9.61, 10.45], "Si73": [9.16, 8.35, 10.05], "Si74": [1.94, 5.72, 4.6], "Si75": [3.53, 10.6, 2.11], "Si76": [9.14, 1.63, 9.25], "Si77": [8.86, 5.6, 6.54], "Si79": [8.94, 8.57, 6.9], "Si80": [10.25, 5.74, 3.99], "Si83": [10.47, 5.89, 9.1], "Si84": [1.89, 8.39, 1.44], "Si87": [2.2, 9.46, 9.61], "Si88": [1.27, 1.81, 2.59], "Si90": [6.45, 8.83, 11.39], "Zr91": [0.51, 3.29, 0.11], "Zr92": [5.92, 7.26, 6.08], "Zr93": [7.0, 10.1, 4.59], "Zr94": [1.48, 6.33, 10.74], "Zr95": [3.68, 9.62, 5.36], "Zr97": [4.65, 6.59, 9.7], "Zr98": [11.0, 8.99, 4.29], "Zr100": [4.58, 7.43, 3.11], "Zr101": [1.99, 7.23, 7.17], "Zr102": [3.14, 4.85, 1.56], "Zr105": [10.46, 0.22, 11.41], "Zr106": [4.05, 4.32, 7.11], "Zr107": [7.67, 2.66, 6.57], "Zr108": [5.07, 9.57, 8.3], "N109": [4.94, 4.57, 9.05]}}, {"charge": "−3", "unpaired_electrons": 0, "lowest_of_the_charges_tried_at_fermi_levels": "above 3.30 eV", "formation_energy_in_hse06_ev": 13.14, "formation_energy_in_r2scan_ev": 10.37, "correction_included_in_hse06_ev": 0.55, "bonds_of_the_added_N": "Zr at 2.01, Zr at 2.02, Zr at 2.09 Å", "unpaired_electrons_tried_in_either_method": [0], "starts": {"HSE06": 1, "r²SCAN": 11}, "largest_force_ev_per_angstrom": 0.038, "relaxed_positions_of_atoms_that_moved_over_0.15_angstrom": {"O1": [10.07, 7.28, 3.72], "O3": [0.62, 6.52, 8.51], "O4": [3.21, 5.59, 3.54], "O5": [5.26, 5.82, 2.01], "O6": [3.83, 9.34, 3.16], "O7": [9.57, 10.77, 1.21], "O8": [6.37, 8.09, 4.11], "O9": [10.34, 2.05, 10.28], "O10": [9.26, 4.7, 3.26], "O11": [3.74, 0.38, 6.72], "O12": [2.35, 5.27, 6.11], "O13": [9.48, 2.48, 5.66], "O14": [3.52, 10.35, 9.25], "O15": [0.44, 1.4, 1.21], "O17": [5.66, 9.36, 6.31], "O18": [3.38, 2.43, 8.49], "O19": [8.18, 0.9, 10.35], "O22": [0.41, 2.06, 3.9], "O24": [5.32, 8.53, 10.3], "O26": [6.39, 10.91, 8.95], "O28": [3.01, 7.26, 1.71], "O29": [6.09, 5.94, 11.1], "O30": [4.53, 3.48, 0.82], "O31": [2.56, 11.6, 2.96], "O32": [2.69, 9.77, 1.01], "O34": [-0.32, 10.87, 5.1], "O35": [9.97, 6.92, 10.22], "O40": [6.88, 1.12, 5.44], "O41": [7.88, 5.81, 1.45], "O42": [0.92, 7.85, 0.31], "O43": [2.63, 7.99, 10.02], "O44": [11.31, 4.84, 9.94], "O45": [0.98, 8.85, 2.72], "O46": [5.1, 10.9, 4.39], "O47": [4.07, 7.6, 5.03], "O48": [10.49, 8.72, 6.41], "O49": [7.45, 3.23, 1.76], "O50": [4.44, 0.49, 1.54], "O51": [0.74, 5.0, 3.81], "O52": [8.28, 2.7, 8.44], "O53": [1.3, 10.44, 10.57], "O54": [1.31, 5.17, 0.7], "O55": [8.13, 9.71, 6.21], "O56": [7.72, 4.61, 6.16], "O57": [3.21, 6.07, 8.23], "O58": [5.75, 7.46, 8.1], "O60": [7.86, 8.13, 10.91], "O61": [3.12, 2.68, 6.02], "O62": [1.98, 3.18, 2.05], "O63": [5.16, 5.5, 6.09], "O64": [3.49, 8.58, 7.24], "O66": [9.36, 5.42, 8.07], "O67": [10.16, 5.51, 5.61], "O68": [1.25, 9.21, 8.28], "O69": [1.38, 7.19, 5.05], "O70": [1.7, 9.61, 5.57], "O71": [2.25, 2.94, 10.91], "O72": [10.02, 9.6, 10.46], "Si73": [9.19, 8.34, 10.05], "Si74": [1.97, 5.71, 4.6], "Si75": [3.54, 10.6, 2.12], "Si76": [9.15, 1.63, 9.23], "Si77": [8.88, 5.61, 6.54], "Si79": [8.96, 8.57, 6.9], "Si80": [10.28, 5.71, 3.99], "Si81": [6.44, 6.3, 0.98], "Si83": [10.5, 5.9, 9.07], "Si84": [1.89, 8.41, 1.45], "Si87": [2.19, 9.52, 9.61], "Si88": [1.28, 1.82, 2.56], "Si90": [6.47, 8.78, 11.39], "Zr91": [0.56, 3.32, 0.07], "Zr92": [5.91, 7.25, 6.09], "Zr93": [7.0, 10.1, 4.6], "Zr94": [1.5, 6.4, 10.73], "Zr95": [3.7, 9.64, 5.38], "Zr97": [4.73, 6.37, 9.67], "Zr98": [11.02, 8.97, 4.28], "Zr100": [4.56, 7.42, 3.13], "Zr101": [2.0, 7.27, 7.14], "Zr102": [3.17, 4.85, 1.51], "Zr105": [10.44, 0.25, 11.4], "Zr106": [4.05, 4.33, 7.23], "Zr107": [7.66, 2.66, 6.55], "Zr108": [5.08, 9.48, 8.36], "N109": [4.97, 4.44, 9.11]}}]}